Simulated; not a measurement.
{"formula": "MnTe2", "space_group": "Pa-3", "property": "surface energy and work function", "of": {"face": "(2 1 0)", "termination": "half a plane of Mn, with Te at 1.08 Å beneath it as cut"}, "method": {"name": "r²SCAN+rVV10 on a slab", "program": "dft", "known_error": "In our r²SCAN tests on four faces of Fe and Ni, work functions were 0.25 to 1.0 eV too low, and Fe's mean surface energy matched measurement; other magnets' are untested."}, "notes": ["The slab was started in the crystal's magnetic order, and no other was tried at the face.", "The surface stress is rough: in our test on one face of a metal, it went from 0.8 to 1.9 N/m with the mesh and the thickness.", "The moments are sizes, for each element's outermost atoms, however deep those lie. Each is within a sphere whose radius is about 0.4 of its atom's shortest bond, so a change in that bond at the face changes the value by that alone.", "The cut leaves half of one plane on each side, and a face that ends in a whole plane can have very different values.", "The cut breaks 9.4 Mn–Te (2.86 to 2.89 Å) and 1.9 Te–Te (2.78 Å) bonds per nm², for the two new faces together.", "The slab is bare and stoichiometric. A learned potential (PET-OMat) chose its cut and starting positions, from which r²SCAN+rVV10 relaxed it. A reconstruction may have been missed, and no other thickness was tried.", "The values leave out spin–orbit coupling.", "The remaining notes are on the crystal's structure and ground state.", "r²SCAN+rVV10 can give a metal moments that are too large, or that the real one lacks, and can choose the wrong order.", "r²SCAN's large moments on Mn made several metals' volumes over 5% too large in our tests."], "caution": "Some of these results are doubtful; see the notes after them.", "values": {"surface_energy_J_per_m2": 0.56, "work_function_eV": 5.28, "tensile_surface_stress_averaged_over_directions_N_per_m": 0.8, "outer_atoms_move_out_from_slab_middle_A": {"Mn": -1.83}, "moment_within_spheres_of_topmost_atoms_μB": {"Mn": 4.13}, "their_moment_within_spheres_in_the_crystal_μB": {"Mn": 4.36}}, "structure": {"cell": {"a": 6.898}, "sites": [["Mn", "4a", 0, 0, 0], ["Te", "8c", 0.3837, 0.3837, 0.3837]], "relaxed_in": "r²SCAN+rVV10", "starting_structure": "a measured one from the Crystallography Open Database", "slab": {"atoms": 48, "thickness_A": 12.4, "surface_cell": {"a": 6.9, "b": 15.39, "gamma": 90.0}}}, "ground_state": {"method": "r²SCAN+rVV10", "program": "dft", "energy_above_hull_meV_per_atom": 0, "magnetic_order": "antiferromagnetic"}, "notes_on_the_results": {"notes": ["Relaxing forms new Mn–Te bonds of 2.67 Å in place of severed ones.", "It moves Mn atoms by up to 1.9 Å, so the values are of a face that has rearranged, and may no longer end as it was cut.", "Another cut of this face gives 0.58 J/m², as the mean of its two sides.", "The remaining notes are on the crystal's structure and ground state.", "In its magnetic order, a distortion strains the crystal by up to 0.3%, which is averaged out in the structure that is given.", "The ground state's bands, in r²SCAN+rVV10, touch or overlap only slightly, and that functional can close a real gap."]}, "run_times": {"this_property": ["The learned potential PET-OMat, first guess at the structure, which DFT may not use (12 atoms): 10 s on 4 vCPUs (AMD EPYC).", "The learned potential PET-OMat, screening and relaxations of candidate slabs, 3 runs (at most 96 atoms): from 46 s (1 face) to 3.2 min (8 faces) on 16 vCPUs, summing to 5.1 min.", "r²SCAN+rVV10 relaxation in a fixed cell, 5 runs (spin-polarised, cell with vacuum): from 1.9 min (24 atoms, 36 k-points, 5 steps) to 7.9 min (36 atoms, 24 k-points, 11 steps) on 16 vCPUs (AMD EPYC), summing to 27 min.", "r²SCAN+rVV10 single point, 8 runs (spin-polarised): from 59 s (12 atoms, 640 k-points) to 3.4 min (48 atoms, 32 k-points, cell with vacuum) on 16 vCPUs (AMD EPYC), summing to 16 min.", "r²SCAN+rVV10 single point with band energies (24 atoms, 64 k-points, bands at 16 k-points, spin-polarised, cell with vacuum): 1.9 min on 16 vCPUs (AMD EPYC).", "Together these used 14 vCPU-hours.", "These runs were for 5 cuts of its faces together."]}}